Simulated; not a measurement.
{"formula": "Li7NbO6", "space_group": "R3", "property": "relaxed structure and formation energy", "method": {"name": "r²SCAN", "program": "dft", "known_error": "On oxides and halides in our tests, it missed measured formation enthalpies by 0.07 eV per atom and volumes by 1% on average. Its competing phases and elements may have used one too. Put on one zero, their energies agreed within 0.13 meV per atom in nine of ten, but about one magnetic run in fifty ended in another state."}, "notes": ["A learned potential took the relaxation's first steps, and DFT finished it. No distortion of lower symmetry was looked for, except any that an order of spins or orbitals brings, so the crystal may be unstable against one.", "The hull is built from a list of measured and predicted phases of these elements, in the same method. Most of those were relaxed by a learned potential and then loosely by DFT, which in a few left the potential's cell as it was.", "In our tests the cohesive energies of 22 transition metals missed by 0.4 eV per atom on average, and a compound carries its elements' errors in proportion.", "A label such as Li1 counts that element's sites, in the structure's order.", "The formation energy is relative to bcc Li, bcc Nb and O₂ molecules.", "Our list of phases has no other structure of this formula, so none was compared.", "The relaxed crystal is itself among the listed phases, one from the Materials Project.", "In a wide-gap oxide of Ti, V, Nb, Ta, Mo or W, the gap in r²SCAN is typically 0 to 15% below the measured edge of absorption, by our tests."], "values": {"formation_energy_eV_per_atom": -2.321, "energy_above_hull_meV_per_atom": 39, "cohesive_energy_eV_per_atom": 4.79, "band_gap_eV": 4.27, "gap_is_direct": false, "least_direct_gap_eV": 4.5, "density_g_per_cm3": 3.08, "volume_Å3_per_atom": 9.14, "magnetic_order": "none", "dimensions_of_bonding": 3, "is_polar": true, "nearest_neighbours_Å": {"Li–O": 1.86, "Nb–O": 1.98}, "neighbours": {"Li1": "6 O (3 at 2.07 and 3 at 2.37 Å) [LiO₆ octahedron, uneven bonds, angles 77 to 99°]", "Li2": "4 O (1 at 1.86, 1 at 1.95 and 2 at 2.00 Å) [LiO₄, with angles of 89 to 129°]", "Li3": "4 O (2 at 1.94, 1 at 1.96 and 1 at 1.99 Å) [LiO₄, with angles of 94 to 137°]", "Nb": "6 O (3 at 1.98 and 3 at 2.03 Å) [NbO₆ octahedron, angles 87 to 96°]", "O1": "5 Li (4 at 1.86 to 2.00 and 1 at 2.37 Å) and 1 Nb at 1.98 Å", "O2": "5 Li at 1.94 to 2.07 Å and 1 Nb at 2.03 Å"}, "shortest_distances_of_other_pairs_Å": {"Li–Li": 2.35, "Li–Nb": 2.67}, "lowest_mixture_of_other_formulas": [{"formula": "Li8Nb2O9", "space_group": "P-1", "share_of_atoms": 0.679, "formation_energy_eV_per_atom": -2.539, "structure_is_from": "the Materials Project"}, {"formula": "Li2O", "space_group": "Fm-3m", "share_of_atoms": 0.321, "formation_energy_eV_per_atom": -1.982, "structure_is_from": "the Materials Project"}], "energy_above_that_mixture_meV_per_atom": 39}, "structure": {"cell": {"a": 5.516, "c": 14.576}, "sites": [["Li", "3a", 0, 0, 0], ["Li", "9b", 0.0065, 0.3886, 0.4619], ["Li", "9b", 0.0151, 0.7278, 0.5645], ["Nb", "3a", 0, 0, 0.3477], ["O", "9b", 0.0486, 0.6771, 0.095], ["O", "9b", 0.0549, 0.3531, 0.932]], "relaxed_in": "r²SCAN", "before_relaxation": {"source": "a calculated one from the Materials Project", "space_group": "R3", "cell": {"a": 5.61, "c": 14.774}, "sites": [["Li", "3a", 0, 0, 0], ["Li", "9b", 0.0095, 0.3887, 0.4596], ["Li", "9b", 0.0168, 0.7295, 0.5642], ["Nb", "3a", 0, 0, 0.3456], ["O", "9b", 0.0478, 0.6759, 0.0929], ["O", "9b", 0.0545, 0.354, 0.9302]]}}, "notes_on_the_results": {"notes": ["Through its 6 O, Li1 shares edges with 6 Li and 3 Nb, and corners with 12 Li (Li–O–Li 115 to 153°). Through their 4 O, Li2 and Li3 each share edges with 4 Li and 1 Nb, and corners with 8 Li (Li–O–Li 87 to 153°) and 2 Nb. Through its 6 O, Nb shares edges with 9 Li, and corners with 12 Li.", "No moments survive from a start with parallel spins.", "The band gap is indirect, from Γ to the zone-boundary point k = (0.5, 0, 0.5). The least direct gap lies at a point near k = (0.11, 0.4, 0.4). Here k is in the reciprocal axes of the conventional cell."]}, "run_times": {"relaxation_and_ground_state": ["r²SCAN single point, 2 runs (14 atoms): 8 s (4×4×4 k-mesh, spin-polarised) and 12 s (7×7×7 k-mesh) on 4 vCPUs (AMD EPYC).", "r²SCAN relaxation (14 atoms, 4×4×4 k-mesh, 6 steps): 6 s on 4 vCPUs (AMD EPYC).", "r²SCAN single point with band energies, 3 runs (14 atoms, 4×4×4 k-mesh): from 7 s (bands at 19 k-points) to 13 s (bands at 89 k-points) on 4 vCPUs (AMD EPYC), summing to 29 s.", "Together these used 3.7 vCPU-minutes."]}}